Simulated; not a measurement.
{"material": "amorphous SiO₂/largely crystalline HfO₂ with an oxide layer of 50% Ba and 50% Li", "family": "dipole layers between amorphous silica and largely crystalline hafnia", "design": {"dopant": "Li", "codopant": "Ba", "share": 50}, "added_cations_1e14_per_cm2": {"Ba": 3.63, "Li": 3.63}, "method": "Learned potentials made this structure. NEP89 quenched the two films, and PET-MAD relaxed them, and then, with every mass set to 25 u, melted the middle of the stack at 5000 K, held it at 3200 K for 4.5 ps, cooled it to 1400 K in 9 ps and then to 100 K, and relaxed it. r²SCAN at 500 eV (PAW, Γ point, dipole correction) then relaxed it for up to 12 steps, towards 0.12 eV/Å. Atoms tagged 0 stayed where the potentials put them, and those tagged 2 moved as one body. The undoped stacks' and crystalline oxides' values were calculated beforehand in the DFT code, with the same PAW files. A threshold shift is the vacuum step of a blank, which is the same stack with a layer of HfO₂, less this stack's.", "check_against_measurements": "This method missed its check: for six elements, differences between mean shifts were 0.32 V off, where 0.25 was allowed and predicting no change gives 0.44. That supports a large change's direction, and not its size. The other quantities are unchecked. No measured shift was compared for Ba. No measured shift was compared for Li.", "limits": "There is no silicon channel, gate metal or fixed charge, and the layer was put at the interface by hand. The potentials have no explicit long-range electrostatics. PET-MAD's energies favour large dipoles more than r²SCAN's do, so it probably exaggerates differences between layers. The slab's free faces can set its gap. The melt's height is fixed by an assumed volume for each oxide, which the added thickness mostly repeats.", "note": "This is one small glass. Its step scatters from glass to glass by 0.6 to 1.2 V, depending on the layer, so only the mean of many is a prediction. A state's shares are as the DFT code divides it among the atoms, and another division would give other shares.", "zero_of_the_shifts": "The blank only adds HfO₂ to HfO₂, which should shift nothing, yet its vacuum step lies 0.26 ± 0.05 V from that of the stack with no layer, for an unknown cause. So the zero of these shifts is unsure by about that much, and those from the blank were mostly more negative than the measured ones.", "threshold_shift_of_all_cells_V": {"mean": -1.158, "standard_error": 0.077, "cells": 126, "mean_from_the_stack_with_no_layer": -0.893}, "r2SCAN": {"vacuum_step_hafnia_less_silica_eV": 0.709, "slab_gap_eV": 3.698, "highest_filled_state_shares": {"Si": 0.0, "O": 0.95, "Hf": 0.04, "Ba": 0.0, "Li": 0.0}, "lowest_empty_state_shares": {"Si": 0.26, "O": 0.7, "Hf": 0.0, "Ba": 0.01, "Li": 0.03}, "threshold_shift_V": -2.082, "largest_force_left_eV_per_angstrom": 0.115, "dopants": {"Ba": {"effective_coordination_number": 6.04, "oxygen_bond_angstrom": 2.711, "share_of_its_oxygens_on_Si": 0.46, "share_of_its_oxygens_on_Hf": 0.69}, "Li": {"effective_coordination_number": 3.11, "oxygen_bond_angstrom": 1.939, "share_of_its_oxygens_on_Si": 0.38, "share_of_its_oxygens_on_Hf": 0.62}}, "Si_O_Si_bridges": 43, "oxygens_on_one_Si": 10, "O_O_bonds": 0}, "structure_from_the_learned_potentials": {"cell_angstrom": [10.5, 10.5, 28.0], "elements": "Si Si Si O Si O Si O O O O Si Si Si Si O O Si O Si Si O O Si O Si O O Si O O Si O Si O Si Si O Si Si Si O O O O O O O O Si O O O O Si O O O O O O O O O O O O O O O O O O Hf Hf O O O O O O O O O Hf O O O O O O O O Hf O O O Hf O Hf O O Hf O Hf Hf Hf O O O Hf O O Hf Hf O O Hf O O Hf Hf O O O Hf Hf O O Hf Hf O Hf O O O O Hf Hf O O Hf O O Ba O O Li Li Li Ba O Li Ba Ba O O O", "tags": "10111100011101110101110110100110100001000111000001010100100100000101011121111211211122212221211122121122112222222211222211212111121121211212122111111111111111", "positions_angstrom": [[2.998, 7.201, 10.973], [4.583, 10.281, 5.994], [5.702, 6.245, 10.985], [8.903, 9.913, 11.818], [10.373, 9.275, 11.593], [8.289, 3.953, 9.958], [7.96, 3.932, 8.38], [3.571, 0.845, 5.236], [2.392, 4.998, 7.498], [0.219, 4.416, 10.852], [6.038, 7.015, 9.542], [7.754, 5.814, 13.374], [2.43, 1.911, 5.753], [2.484, 10.399, 11.156], [4.354, 3.42, 10.325], [2.714, 8.785, 10.99], [4.439, 0.126, 7.597], [1.731, 4.547, 11.582], [9.932, 1.533, 7.252], [9.193, 4.951, 10.873], [7.972, 0.349, 10.86], [4.453, 7.033, 11.691], [4.771, 2.489, 8.775], [2.337, 0.274, 14.211], [5.299, 4.768, 10.454], [3.667, 1.329, 8.398], [3.206, 6.652, 9.477], [2.744, 3.464, 5.325], [8.448, 7.494, 6.551], [8.784, 6.812, 14.075], [3.055, 0.292, 12.653], [3.612, 7.319, 6.281], [2.805, 3.947, 10.439], [7.721, 10.218, 5.812], [0.664, 5.128, 5.632], [2.115, 6.365, 8.33], [6.062, 6.389, 8.019], [7.577, 1.644, 11.69], [2.249, 4.91, 5.873], [8.604, 1.15, 8.106], [9.87, 1.815, 5.648], [1.646, 3.776, 12.937], [10.409, 8.585, 10.111], [8.967, 6.422, 10.211], [9.361, 3.34, 5.311], [0.924, 1.578, 5.184], [7.606, 2.42, 7.921], [9.434, 7.773, 7.829], [8.337, 8.736, 5.51], [9.958, 7.31, 9.283], [4.711, 6.505, 7.159], [4.785, 2.374, 11.405], [7.852, 10.403, 7.425], [6.655, 10.194, 10.249], [9.651, 4.77, 6.055], [9.295, 4.494, 7.627], [0.676, 6.322, 8.967], [6.132, 10.405, 5.467], [3.072, 6.178, 5.225], [8.684, 4.789, 12.416], [4.128, 8.732, 5.695], [7.008, 7.414, 7.245], [8.808, 6.131, 5.72], [6.715, 4.896, 8.009], [2.352, 7.602, 7.291], [0.273, 8.347, 12.796], [8.712, 0.802, 5.069], [0.874, 0.087, 11.337], [2.51, 1.845, 7.38], [8.988, 0.814, 9.614], [6.82, 6.416, 12.122], [3.049, 0.668, 9.811], [8.755, 1.613, 22.858], [10.094, 0.707, 15.748], [9.088, 10.4, 18.77], [2.183, 8.307, 18.837], [7.511, 9.305, 18.241], [8.724, 3.364, 20.903], [7.046, 4.04, 17.446], [8.375, 1.57, 15.058], [1.07, 8.599, 22.931], [5.042, 8.523, 19.274], [3.951, 5.15, 14.852], [10.469, 5.039, 19.103], [4.879, 5.101, 21.387], [8.758, 8.606, 22.867], [8.722, 10.353, 20.911], [9.529, 9.452, 15.293], [5.999, 3.355, 21.091], [3.509, 1.606, 22.87], [8.727, 6.864, 20.902], [2.292, 6.011, 17.664], [0.754, 6.858, 21.102], [2.256, 4.942, 15.909], [2.179, 1.96, 18.264], [0.906, 3.604, 16.43], [3.51, 8.597, 22.858], [7.468, 6.855, 22.484], [5.121, 6.622, 16.988], [10.135, 5.11, 21.389], [5.666, 2.743, 15.649], [10.149, 7.158, 16.845], [7.463, 3.359, 22.484], [3.475, 6.835, 20.91], [0.611, 6.977, 18.481], [7.373, 2.166, 16.772], [10.135, 8.604, 21.4], [3.469, 10.358, 20.913], [3.47, 3.346, 20.904], [3.508, 5.092, 22.864], [10.135, 1.607, 21.396], [1.068, 1.608, 22.926], [1.065, 5.107, 22.922], [7.466, 10.357, 22.492], [3.929, 6.895, 18.628], [10.009, 8.593, 19.331], [0.747, 3.357, 21.105], [2.219, 10.353, 22.501], [6.319, 8.602, 22.915], [0.748, 10.354, 21.118], [0.438, 3.085, 18.275], [1.978, 10.379, 18.793], [6.314, 5.106, 22.913], [3.643, 10.356, 17.774], [8.755, 5.114, 22.854], [10.42, 7.757, 14.76], [5.508, 4.728, 16.067], [9.449, 2.045, 17.264], [1.521, 6.503, 14.939], [2.218, 6.849, 22.494], [5.783, 10.389, 18.644], [5.866, 0.665, 16.805], [4.878, 1.606, 21.393], [0.385, 10.327, 17.515], [6.316, 1.612, 22.917], [10.367, 1.456, 19.43], [7.489, 1.288, 18.722], [4.886, 8.601, 21.391], [4.044, 1.746, 16.896], [5.994, 10.356, 21.107], [0.935, 1.106, 14.318], [2.219, 3.353, 22.492], [6.0, 6.851, 21.093], [4.777, 5.261, 19.333], [7.538, 6.746, 18.434], [2.064, 9.291, 14.729], [6.792, 5.153, 14.475], [6.505, 8.995, 8.978], [7.166, 3.06, 19.502], [3.908, 3.525, 19.069], [3.891, 7.618, 14.438], [3.81, 3.777, 17.056], [5.95, 1.468, 10.317], [5.745, 1.426, 13.495], [9.948, 2.349, 12.673], [4.913, 1.679, 19.211], [1.991, 6.19, 11.714], [3.428, 1.096, 15.105]]}, "structure_after_r2SCAN": {"cell_angstrom": [10.5, 10.5, 28.0], "elements": "Si Si Si O Si O Si O O O O Si Si Si Si O O Si O Si Si O O Si O Si O O Si O O Si O Si O Si Si O Si Si Si O O O O O O O O Si O O O O Si O O O O O O O O O O O O O O O O O O Hf Hf O O O O O O O O O Hf O O O O O O O O Hf O O O Hf O Hf O O Hf O Hf Hf Hf O O O Hf O O Hf Hf O O Hf O O Hf Hf O O O Hf Hf O O Hf Hf O Hf O O O O Hf Hf O O Hf O O Ba O O Li Li Li Ba O Li Ba Ba O O O", "tags": "10111100011101110101110110100110100001000111000001010100100100000101011121111211211122212221211122121122112222222211222211212111121121211212122111111111111111", "positions_angstrom": [[3.033, 7.159, 10.908], [4.583, 10.281, 5.994], [5.709, 6.216, 11.0], [8.947, 10.015, 11.857], [10.365, 9.302, 11.518], [8.377, 3.925, 9.928], [7.96, 3.932, 8.38], [3.571, 0.845, 5.236], [2.392, 4.998, 7.498], [0.307, 4.39, 10.912], [6.058, 6.979, 9.545], [7.824, 5.745, 13.308], [2.43, 1.911, 5.753], [2.489, 10.28, 11.012], [4.383, 3.362, 10.392], [2.643, 8.695, 10.669], [4.439, 0.126, 7.597], [1.795, 4.563, 11.664], [9.932, 1.533, 7.252], [9.274, 4.924, 10.843], [8.013, 0.367, 10.824], [4.481, 7.086, 11.647], [4.771, 2.489, 8.775], [2.423, 0.061, 13.985], [5.304, 4.726, 10.506], [3.667, 1.329, 8.398], [3.256, 6.504, 9.45], [2.744, 3.464, 5.325], [8.448, 7.494, 6.551], [8.853, 6.778, 13.925], [3.18, -0.012, 12.473], [3.612, 7.319, 6.281], [2.831, 3.86, 10.576], [7.721, 10.218, 5.812], [0.664, 5.128, 5.632], [2.115, 6.365, 8.33], [6.062, 6.389, 8.019], [7.577, 1.701, 11.558], [2.249, 4.91, 5.873], [8.604, 1.15, 8.106], [9.87, 1.815, 5.648], [1.744, 3.923, 13.116], [10.247, 8.7, 10.008], [9.007, 6.394, 10.202], [9.361, 3.34, 5.311], [0.924, 1.578, 5.184], [7.606, 2.42, 7.921], [9.434, 7.773, 7.829], [8.337, 8.736, 5.51], [9.948, 7.334, 9.285], [4.711, 6.505, 7.159], [4.816, 2.259, 11.403], [7.852, 10.403, 7.425], [6.715, 10.151, 10.241], [9.651, 4.77, 6.055], [9.295, 4.494, 7.627], [0.703, 6.384, 9.012], [6.132, 10.405, 5.467], [3.072, 6.178, 5.225], [8.734, 4.736, 12.348], [4.128, 8.732, 5.695], [7.008, 7.414, 7.245], [8.808, 6.131, 5.72], [6.715, 4.896, 8.009], [2.352, 7.602, 7.291], [0.302, 8.248, 12.577], [8.712, 0.802, 5.069], [0.91, 0.066, 11.246], [2.51, 1.845, 7.38], [9.036, 0.805, 9.589], [6.842, 6.378, 12.108], [3.043, 0.65, 9.75], [9.049, 1.282, 22.396], [10.304, 0.474, 15.42], [9.332, 10.069, 18.322], [2.433, 7.997, 18.476], [7.752, 8.967, 17.817], [9.018, 3.033, 20.442], [7.238, 3.73, 17.146], [8.573, 1.41, 14.691], [1.364, 8.268, 22.47], [5.293, 8.189, 18.832], [4.166, 5.041, 14.495], [10.769, 4.716, 18.679], [5.173, 4.771, 20.926], [9.052, 8.275, 22.406], [9.016, 10.022, 20.45], [9.512, 9.287, 15.094], [6.293, 3.024, 20.63], [3.803, 1.275, 22.408], [9.021, 6.533, 20.44], [2.528, 5.822, 17.096], [1.048, 6.527, 20.64], [2.328, 4.61, 15.186], [2.435, 1.657, 17.86], [1.019, 3.334, 16.036], [3.804, 8.266, 22.396], [7.762, 6.524, 22.022], [5.36, 6.408, 16.625], [10.429, 4.779, 20.927], [5.827, 2.474, 15.364], [10.291, 6.887, 16.516], [7.757, 3.028, 22.022], [3.769, 6.504, 20.448], [0.897, 6.639, 18.06], [7.562, 1.886, 16.43], [10.429, 8.274, 20.939], [3.763, 10.028, 20.451], [3.764, 3.015, 20.442], [3.802, 4.762, 22.402], [10.429, 1.276, 20.934], [1.362, 1.277, 22.464], [1.359, 4.776, 22.46], [7.76, 10.026, 22.03], [4.127, 6.579, 18.239], [10.311, 8.312, 18.878], [1.041, 3.026, 20.644], [2.513, 10.022, 22.039], [6.613, 8.272, 22.454], [1.042, 10.024, 20.656], [0.698, 2.778, 17.878], [2.2, 10.049, 18.415], [6.608, 4.775, 22.451], [3.864, 10.002, 17.369], [9.049, 4.783, 22.393], [10.553, 7.648, 14.576], [5.582, 4.456, 15.84], [9.64, 1.711, 16.927], [1.641, 6.349, 14.581], [2.512, 6.518, 22.033], [6.036, 10.029, 18.166], [6.108, 0.288, 16.317], [5.172, 1.276, 20.932], [0.678, 10.044, 17.073], [6.61, 1.281, 22.455], [10.674, 1.092, 18.982], [7.696, 0.946, 18.327], [5.18, 8.27, 20.929], [4.253, 1.468, 16.641], [6.288, 10.025, 20.645], [1.088, 0.986, 13.954], [2.513, 3.022, 22.031], [6.294, 6.52, 20.631], [5.008, 4.912, 18.852], [7.812, 6.419, 17.976], [1.961, 9.134, 14.555], [6.97, 4.971, 14.391], [6.605, 8.916, 9.003], [7.444, 2.792, 19.062], [4.083, 3.267, 18.64], [4.015, 7.563, 14.62], [3.865, 3.499, 16.59], [5.985, 1.447, 10.27], [5.892, 0.998, 13.382], [9.889, 2.336, 12.628], [5.141, 1.397, 18.654], [2.043, 6.183, 11.698], [3.572, 0.782, 14.85]]}, "run_times": ["melt and quench of 2 cells with the learned potential PET-MAD, 64 runs (158 atoms): 1,966 to 4,964 s each on 4 vCPUs (AMD EPYC, Intel Xeon).", "r²SCAN relaxation, 126 runs (158 atoms): 101 to 1,729 s each on 16 vCPUs (AMD EPYC, Intel Xeon).", "HSE06 single point, 4 runs (158 atoms): 410 to 620 s each on 16 vCPUs (AMD EPYC)."]}